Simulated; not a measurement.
{"formula": "MgIn2O4", "space_group": "P4_122", "property": "electric field gradients and quadrupole couplings", "method": {"name": "r²SCAN", "program": "dft", "known_error": "In our tests on 74 crystals, 83 quadrupole couplings of various elements lay typically 10% from the measured ones, and within 25% four times in five, though small ones can be far off."}, "notes": ["The gradients are for atoms at rest. Vzz is the tensor's principal value of largest size. A coupling is the size of eQVzz/h, for the isotope's tabulated quadrupole moment Q (Stone, IAEA, INDC(NDS)-0833, 2021). A site's number counts its element's sites in the structure's order.", "Spin–orbit coupling is left out, which can move the gradients at and beside In. In our tests it moved some heavy elements' by next to nothing, and Bi's in Bi₂Se₃ by over half.", "The remaining notes are on the crystal's structure and ground state.", "The gap of an oxide of Zn, Cd, In or tetravalent Sn in r²SCAN is often half the real one."], "caution": "Some of these results are doubtful; see the notes after them.", "structure": {"cell": {"a": 6.278, "c": 8.883}, "sites": [["Mg", "4a", 0, 0.2371, 0], ["In", "4b", 0.5, 0.2374, 0], ["In", "4c", 0.2485, 0.2485, 0.375], ["O", "8d", 0.0137, 0.2434, 0.7644], ["O", "8d", 0.2447, 0.4752, 0.9946]], "relaxed_in": "r²SCAN", "starting_structure": "a calculated one from the Open Quantum Materials Database"}, "values": {"sites": {"Mg": {"Vzz_1e21_V_per_m2": -0.27, "asymmetry": 0.08, "isotope": "25Mg", "quadrupole_coupling_size_MHz": 1.3, "highest_NQR_line_MHz": 0.388}, "In1": {"Vzz_1e21_V_per_m2": -3.22, "asymmetry": 0.43, "Vzz_axis": "at 44° to its shortest bond (to O)", "isotope": "115In", "quadrupole_coupling_size_MHz": 60.1, "highest_NQR_line_MHz": 9.86}, "In2": {"Vzz_1e21_V_per_m2": 2.81, "asymmetry": 0.99, "isotope": "115In", "quadrupole_coupling_size_MHz": 52.4, "highest_NQR_line_MHz": 7.99}, "O1": {"Vzz_1e21_V_per_m2": 6.27, "asymmetry": 0.69, "isotope": "17O", "quadrupole_coupling_size_MHz": 3.88, "highest_NQR_line_MHz": 1.08}, "O2": {"Vzz_1e21_V_per_m2": 5.44, "asymmetry": 0.73, "isotope": "17O", "quadrupole_coupling_size_MHz": 3.37, "highest_NQR_line_MHz": 0.931}}}, "ground_state": {"method": "r²SCAN", "program": "dft", "energy_above_hull_meV_per_atom": 27, "magnetic_order": "none"}, "notes_on_the_results": {"notes": ["By Löwdin's projections, In1's p orbital along the axis of Vzz holds 0.43 electrons, and the two across it 0.40 each on average; In2's p orbital along the axis of Vzz holds 0.38 electrons, and the two across it 0.39 each on average. These counts move charge from anions to cations, so they compare only between sites with like neighbours, and to about 0.03 electron. In our tests an imbalance of under 0.2 electron followed the gradient poorly.", "Where the asymmetry is near 1, Vzz's sign and axis say little."]}, "run_times": {"this_property": ["r²SCAN single point with electric field gradients (28 atoms, 108 k-points): 31 s on 4 vCPUs (AMD EPYC).", "r²SCAN single point (28 atoms, 108 k-points): 42 s on 4 vCPUs (AMD EPYC).", "Together these used 4.9 vCPU-minutes."]}}